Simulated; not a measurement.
{"material": "amorphous Al₅₅Hf₄₅ oxynitride with 46% N", "nominal_atomic_percent": {"Al": 22.89, "Hf": 18.73, "N": 26.85, "O": 31.52}, "how_its_cells_were_made": "The learned potential PET-MAD-S 1.6 cooled 6 melts of about 101 atoms (starting temperature 3600 to 4500 K) at 80 to 98 K/ps, with its pressure corrected to DFT's, to 45% of their starting temperature, and then to 300 K in a few ps. VASP, in r²SCAN+rVV10 without spin, then relaxed each glass's atoms and volume at 0 K. Springs kept the hot anions from pairing. So fast a quench leaves more disorder than a real glass has, and the composition may really crystallise or unmix.", "cell": "Number 1 of 6. One cell's values scatter about the glass's.", "atoms_in_the_cell": {"Al": 23, "Hf": 19, "N": 27, "O": 32}, "structure": {"method": "A learned potential's quench, last relaxed in r²SCAN+rVV10 by our DFT code.", "cubic_cell_side_angstrom": 10.669, "positions_angstrom": {"Al": [[5.31, 6.8, 9.25], [1.47, 9.62, 8.72], [2.98, 3.12, 2.62], [8.89, 5.21, 5.19], [5.2, 3.3, 4.67], [0.29, 9.89, 3.05], [7.5, 2.86, 6.73], [2.4, 6.74, 8.9], [1.26, 3.82, 5.18], [0.07, 7.14, 1.38], [5.77, 9.66, 9.55], [7.84, 7.18, 0.15], [1.39, 0.81, 0.99], [7.27, 0.18, 5.74], [9.18, 4.72, 2.18], [9.85, 9.4, 6.21], [10.04, 7.34, 9.11], [3.68, 4.55, 10.58], [6.09, 6.6, 4.67], [9.7, 2.03, 1.21], [1.94, 5.57, 2.47], [4.99, 1.47, 7.31], [3.41, 8.11, 4.06]], "Hf": [[4.56, 1.52, 0.1], [6.1, 9.1, 2.03], [7.02, 1.9, 2.5], [2.94, 8.77, 0.79], [1.81, 0.39, 6.02], [2.47, 3.34, 8.11], [7.22, 4.64, 9.98], [0.27, 4.29, 10.23], [3.97, 5.77, 6.25], [4.36, 9.12, 6.66], [8.58, 7.86, 3.89], [3.71, 0.28, 3.13], [7.54, 1.65, 9.73], [1.12, 6.66, 5.72], [8.99, 9.86, 0.63], [7.45, 7.6, 7.39], [10.03, 1.26, 8.03], [9.51, 1.79, 4.58], [5.75, 5.38, 2.01]], "N": [[0.38, 10.32, 7.39], [6.91, 8.84, 0.15], [9.57, 7.87, 0.14], [5.77, 2.76, 6.28], [5.6, 0.44, 2.43], [5.81, 0.8, 8.97], [10.36, 0.32, 1.69], [0.17, 5.28, 1.46], [7.77, 5.47, 1.11], [2.16, 5.04, 9.53], [3.53, 4.69, 1.8], [9.12, 0.34, 9.53], [2.42, 4.51, 6.38], [5.34, 5.45, 10.62], [9.11, 2.88, 2.78], [3.79, 2.91, 9.62], [5.67, 8.46, 8.15], [4.11, 8.69, 2.47], [7.62, 6.46, 5.69], [3.02, 9.84, 4.91], [8.5, 1.23, 6.67], [4.73, 7.61, 5.35], [6.54, 7.14, 3.0], [10.56, 10.55, 4.73], [3.01, 1.56, 1.6], [2.23, 6.66, 4.1], [7.36, 6.5, 9.11]], "O": [[7.98, 1.01, 0.99], [10.34, 8.21, 2.76], [8.05, 9.35, 2.64], [10.64, 5.05, 5.52], [0.59, 2.82, 8.52], [6.23, 2.7, 0.45], [9.05, 5.85, 3.55], [10.25, 7.85, 5.39], [2.59, 7.16, 7.11], [5.08, 5.1, 4.66], [1.72, 10.25, 10.34], [8.03, 9.23, 5.67], [0.68, 2.22, 5.62], [1.63, 3.91, 3.47], [6.12, 3.59, 3.08], [7.63, 1.02, 4.23], [4.82, 5.7, 7.95], [3.68, 7.54, 9.84], [8.52, 3.56, 5.49], [1.06, 7.91, 9.03], [9.27, 8.27, 7.8], [3.19, 1.67, 7.03], [1.84, 7.2, 1.34], [10.04, 5.6, 9.05], [5.58, 0.01, 6.26], [1.93, 10.01, 2.27], [4.45, 10.03, 0.05], [7.62, 3.25, 8.45], [2.87, 9.88, 7.71], [0.66, 2.43, 0.54], [8.97, 3.24, 10.59], [3.84, 2.31, 4.02]]}}, "density": {"method": "The volume that VASP's r²SCAN+rVV10 gave after the learned potential's quench.", "known_error": "It was 4% from the measured density (root mean square) in 45 oxide glasses and dense films.", "g_per_cm3": 6.7}, "thermal_conductivity": {"method": "Calculated by the harmonic theory of Allen and Feldman, in r²SCAN+rVV10 without spin, by our plane-wave PAW DFT code. That relaxed the cell's atoms again at its volume, to 0.003 eV/Å, and found its force constants by perturbation theory, at 500 eV and Γ. They were interpolated to 4×4×4 wavevectors, with the long-ranged forces of the Born charges. A mode's diffusivity sums its couplings to the others by the heat flux, and we gave that sum's delta function a Gaussian's standard deviation of 1.3 meV, which is four spacings of the lower half of the modes. The modes have Bose–Einstein statistics, and the structure is frozen at every temperature. Anharmonicity, the long free paths of sound waves, any electrons' heat and a film's interfaces are left out.", "known_error": "It usually reads low, and it failed its check on films. For about 55 bulk oxide glasses at room temperature, it gave a median 0.8 of the measured value, and 0.65 to 1.1 for eight in ten. About a quarter of those were measured as diffusivities, which we multiplied by our own heat capacities. For 19 oxide and nitride films the median was 0.8 too, but that range was 0.5 to 1.6, and it predicted the changes between one laboratory's films no better than assuming none. In–Zn and In–Ga–Zn oxides read 0.45 to 0.75, and no oxide of Hf or Zr could be checked. Other temperatures are nearly unchecked, and the cold values can be much lower still, as Si₃N₄'s was at 100 K.", "at_300_k_w_per_m_k": 0.836, "along_x_y_and_z_at_300_k_w_per_m_k": [0.83, 0.858, 0.819], "by_temperature_w_per_m_k": {"100 K": 0.361, "150 K": 0.529, "200 K": 0.661, "250 K": 0.761, "300 K": 0.836, "400 K": 0.933, "500 K": 0.99, "600 K": 1.03}}, "dielectric_response": {"method": "Perturbation theory in r²SCAN+rVV10 by our DFT code, on a shifted 2×2×2 mesh, with the ions' part from the harmonic modes at Γ. One soft mode can dominate that part in a cell.", "known_error": "These weren't themselves checked against measurements. In 356 oxide cells both constants were a median 2% above those of a method in VASP, whose static constant erred by about 25% against measured oxides. That one was 1.6 to 1.8 times too high for five of nine films with much La or Zr, and only 0.4 to 0.6 of the four highest measured constants, those of Nb₂O₅, SrTa₂O₆, LaLuO₃ and a bismuth borate.", "electronic_dielectric_constant": 4.61, "static_dielectric_constant": 15.5, "mean_born_charges_e": {"Al": 2.82, "Hf": 4.53, "N": -2.81, "O": -2.35}}, "run_times": ["r²SCAN+rVV10 relaxation, perturbation theory with a field and Allen–Feldman sums in our DFT code (101 atoms): 586 s on 16 vCPUs (AMD EPYC)."]}